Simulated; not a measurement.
{"formula": "Ti3AuAl2", "space_group": "Cmmm", "property": "surface energy and work function", "of": {"face": "(1 3 1)", "termination": "Ti3AuAl2, with Ti3AuAl2 at 2.32 Å beneath it as cut"}, "method": {"name": "r²SCAN on a slab", "program": "dft", "known_error": "In our r²SCAN tests on four faces of Fe and Ni, work functions were 0.25 to 1.0 eV too low, and Fe's mean surface energy matched measurement; other magnets' are untested."}, "notes": ["The slab was started in the crystal's magnetic order, and no other was tried at the face.", "The surface stress is rough: in our test on one face of a metal, it went from 0.8 to 1.9 N/m with the mesh and the thickness.", "The moments are sizes, for each element's outermost atoms, however deep those lie. Each is within a sphere whose radius is about 0.4 of its atom's shortest bond, so a change in that bond at the face changes the value by that alone.", "The cut breaks 18.9 Ti–Al (2.86 to 2.91 Å), 9.5 Ti–Au (2.88 to 2.91 Å), 7.1 Ti–Ti (2.74 to 2.80 Å), 4.7 Au–Al (2.74 Å) and 2.4 Al–Al (2.86 Å) bonds per nm², for the two new faces together.", "The slab is bare and stoichiometric. A learned potential (PET-OMat) chose its cut and starting positions, from which r²SCAN relaxed it. A reconstruction may have been missed, and no other thickness was tried.", "The values leave out spin–orbit coupling.", "The remaining notes are on the crystal's structure and ground state.", "r²SCAN can give a metal moments that are too large, or that the real one lacks, and can choose the wrong order."], "structure": {"cell": {"a": 3.922, "b": 11.832, "c": 4.229}, "sites": [["Ti", "2a", 0, 0, 0], ["Ti", "4i", 0, 0.331, 0], ["Au", "2c", 0.5, 0, 0.5], ["Al", "4j", 0, 0.1622, 0.5]], "relaxed_in": "r²SCAN", "starting_structure": "a calculated one from the Open Quantum Materials Database", "slab": {"atoms": 60, "thickness_A": 11.6, "surface_cell": {"a": 8.34, "b": 10.51, "gamma": 105.5}}}, "values": {"surface_energy_J_per_m2": 1.74, "work_function_eV": 4.32, "tensile_surface_stress_averaged_over_directions_N_per_m": 1.7, "outer_atoms_move_out_from_slab_middle_A": {"Ti": -0.05, "Al": 0.05, "Au": -0.08}, "moment_within_spheres_of_topmost_atoms_μB": {"Ti": 1.08}, "their_moment_within_spheres_in_the_crystal_μB": {"Ti": 0.86}}, "ground_state": {"method": "r²SCAN", "program": "dft", "energy_above_hull_meV_per_atom": 0, "magnetic_order": "antiferromagnetic"}, "run_times": {"this_property": ["The learned potential PET-OMat, first guess at the structure, which DFT may not use (12 atoms): 10 s on 4 vCPUs (Intel Xeon).", "The learned potential PET-OMat, screening and relaxations of candidate slabs, 3 runs (at most 96 atoms): from 23 s (1 face) to 2.7 min (14 faces) on 16 vCPUs (AMD EPYC), summing to 3.7 min.", "r²SCAN relaxation in a fixed cell, 4 runs (spin-polarised, cell with vacuum): from 38 s (24 atoms, 50 k-points, 4 steps) to 2.4 min (60 atoms, 20 k-points, 4 steps) on 16 vCPUs (AMD EPYC), summing to 6.6 min.", "r²SCAN single point, 7 runs (spin-polarised): from 45 s (12 atoms, 1,078 k-points) to 4.0 min (60 atoms, 42 k-points, cell with vacuum) on 16 vCPUs (AMD EPYC), summing to 11 min.", "Together these used 5.7 vCPU-hours.", "These runs were for 4 cuts of its faces together."]}}